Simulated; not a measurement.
{"formula": "Ti2Nb2Mo3", "space_group": "C2/m", "property": "orbital make-up of the electronic states", "method": {"name": "r²SCAN, with Löwdin's projections of the states", "program": "our DFT code", "known_error": "In our tests on 61 crystals, our DFT code and VASP agreed within 0.05 eV on a centre and 1 point on a share nine times in ten, but another choice of orbitals often changes a share by 10 to 60% of itself, and typically moves a centre by 0.1 eV, or by 0.3 for an early metal's d and 0.7 for a metal's p."}, "notes": ["Our DFT code projects the states on free atoms' orbitals, made orthogonal by Löwdin's method, and our own script averages over energy, so counts and shares are approximate.", "A shell's centre is the mean energy of the middle 80% of its filled states, over all its element's atoms, and its marks are the means around their 10% and 90% points. Its count includes its share of the bonds, so a formally empty shell has one too.", "Energies are from the Fermi level, and states are counted down to −17 eV. A shell may have gaps between its marks, so its centre is a mean and needn't be a level. Weight in a distant band can pull a mark far out, and the centre too.", "Densities of states are of both spins, and are converged to about 5%, except beside narrow peaks and in dips. Those at the Fermi level are averaged over about 0.1 eV, so beside a steep edge they take in its tail.", "The rest of the states lies in shells that aren't named, such as most elements' outer s, or in no orbital, as between the atoms. Most metals' empty p shells aren't projected on, so their neighbours' counts and shares take in part of that weight."], "structure": {"cell": {"a": 9.791, "b": 4.422, "c": 5.353, "beta": 96.62}, "sites": [["Ti", "4i", 0.4257, 0, 0.7199], ["Nb", "4i", 0.279, 0, 0.1617], ["Mo", "2a", 0, 0, 0], ["Mo", "4i", 0.1361, 0, 0.5794]], "relaxed_in": "r²SCAN", "starting_structure": "a calculated one from the Alexandria database"}, "values": {"filled_shells": {"Ti 3d": {"electrons_per_atom": 2.8, "centre_eV": -1.48, "lower_mark_eV": -3.2, "upper_mark_eV": -0.3}, "Nb 4d": {"electrons_per_atom": 4.3, "centre_eV": -1.94, "lower_mark_eV": -3.6, "upper_mark_eV": -0.4}, "Mo 4d": {"electrons_per_atom": 5.4, "centre_eV": -1.92, "lower_mark_eV": -3.5, "upper_mark_eV": -0.5}}, "states_at_the_fermi_level_per_eV_per_atom": 0.96, "mean_states_per_eV_per_atom_in_ranges_from_the_fermi_level": {"−1.5 to 0 eV": 1.29, "−0.3 to 0 eV": 1.12, "0 to 0.3 eV": 0.76, "0 to 1.5 eV": 0.62}, "shares_at_the_fermi_level_percent": {"Mo 4d": 31, "Ti 3d": 30, "Nb 4d": 23, "the rest": 16}, "states_at_the_fermi_level_per_eV_per_atom_of_its_element": {"Ti 3d": 1.0, "Nb 4d": 0.78, "Mo 4d": 0.7}}, "ground_state": {"method": "r²SCAN", "program": "our DFT code", "energy_above_hull_meV_per_atom": 4, "magnetic_order": "none"}, "notes_on_the_results": {"notes": ["Within 1.5 eV of the Fermi level the density of states, per eV and atom and averaged over about 0.1 eV, is highest (1.44) at −1.10 eV. It stays above half of that from −2.12 to +0.18 eV, which reaches beyond those 1.5 eV. Within 1.5 eV of the Fermi level it is lowest (0.52) at +0.80 eV."]}, "run_times": {"this_property": ["Our DFT code, r²SCAN single point with density of states (7 atoms, 567 k-points, 3,328-point k-mesh for the density of states): 33 s on 16 vCPUs (AMD EPYC)."]}}